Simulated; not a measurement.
{"material": "amorphous SiO₂/largely crystalline HfO₂ with an oxide layer of 75% Ta and 25% Cs", "family": "dipole layers between amorphous silica and largely crystalline hafnia", "design": {"dopant": "Ta", "codopant": "Cs", "share": 25}, "added_cations_1e14_per_cm2": {"Cs": 1.81, "Ta": 5.44}, "method": "Learned potentials made this structure. NEP89 quenched the two films, and PET-MAD relaxed them, and then, with every mass set to 25 u, melted the middle of the stack at 5000 K, held it at 3200 K for 4.5 ps, cooled it to 1400 K in 9 ps and then to 100 K, and relaxed it. r²SCAN at 500 eV (PAW, Γ point, dipole correction) then relaxed it for up to 12 steps, towards 0.12 eV/Å. Atoms tagged 0 stayed where the potentials put them, and those tagged 2 moved as one body. The undoped stacks' and crystalline oxides' values were calculated beforehand in the DFT code, with the same PAW files. A threshold shift is the vacuum step of a blank, which is the same stack with a layer of HfO₂, less this stack's.", "check_against_measurements": "This method missed its check: for six elements, differences between mean shifts were 0.32 V off, where 0.25 was allowed and predicting no change gives 0.44. That supports a large change's direction, and not its size. The other quantities are unchecked. No measured shift was compared for Cs.", "limits": "There is no silicon channel, gate metal or fixed charge, and the layer was put at the interface by hand. The potentials have no explicit long-range electrostatics. PET-MAD's energies favour large dipoles more than r²SCAN's do, so it probably exaggerates differences between layers. The slab's free faces can set its gap. The melt's height is fixed by an assumed volume for each oxide, which the added thickness mostly repeats.", "note": "This is one small glass. Its step scatters from glass to glass by 0.6 to 1.2 V, depending on the layer, so only the mean of many is a prediction. A state's shares are as the DFT code divides it among the atoms, and another division would give other shares.", "zero_of_the_shifts": "The blank only adds HfO₂ to HfO₂, which should shift nothing, yet its vacuum step lies 0.26 ± 0.05 V from that of the stack with no layer, for an unknown cause. So the zero of these shifts is unsure by about that much, and those from the blank were mostly more negative than the measured ones.", "threshold_shift_of_all_cells_V": {"mean": -0.837, "standard_error": 0.093, "cells": 128, "mean_from_the_stack_with_no_layer": -0.572}, "r2SCAN": {"vacuum_step_hafnia_less_silica_eV": 0.097, "slab_gap_eV": 3.498, "highest_filled_state_shares": {"O": 0.95, "Si": 0.0, "Hf": 0.04, "Ta": 0.0, "Cs": 0.0}, "lowest_empty_state_shares": {"O": 0.56, "Si": 0.44, "Hf": 0.0, "Ta": 0.0, "Cs": 0.0}, "threshold_shift_V": -1.515, "largest_force_left_eV_per_angstrom": 0.119, "dopants": {"Cs": {"effective_coordination_number": 7.49, "oxygen_bond_angstrom": 3.165, "share_of_its_oxygens_on_Si": 0.5, "share_of_its_oxygens_on_Hf": 0.33}, "Ta": {"effective_coordination_number": 4.54, "oxygen_bond_angstrom": 1.911, "share_of_its_oxygens_on_Si": 0.36, "share_of_its_oxygens_on_Hf": 0.44}}, "Si_O_Si_bridges": 43, "oxygens_on_one_Si": 10, "O_O_bonds": 0}, "structure_from_the_learned_potentials": {"cell_angstrom": [10.5, 10.5, 30.0], "elements": "O O O O O O Si O O O O O Si Si O O Si O O Si O O Si Si O O O Si O Si Si O O O O O Si O O O Si O O Si Si Si O Si Si Si Si Si O O Si Si O O O O O Si O O Si O O O O O O O Hf O Hf Hf O Hf Hf Hf O Hf O O O O O O O Hf Hf O Hf Hf O O O O Hf O O O Hf O O O O Hf O O O O O Hf O O O Hf Hf Hf O Hf O O O Hf Hf O O O O O O O O O O Hf Hf O O O Hf O O O O Ta O O O O Cs O Ta O Ta O O Ta Ta O Cs O O O O Ta", "tags": "110111010000111101000011111101010110011010100010111110011111100110000001211121212222122121212111212211212112111221112111122221221122122221211122111111111111111111111111", "positions_angstrom": [[7.513, 0.851, 12.374], [3.196, 9.413, 13.668], [5.738, 10.232, 6.32], [4.021, 7.387, 15.358], [2.69, 6.282, 11.42], [4.593, 2.653, 9.434], [6.43, 6.566, 7.548], [1.315, 4.724, 13.251], [1.25, 0.537, 7.433], [0.655, 1.933, 5.313], [3.642, 8.702, 6.758], [6.142, 5.999, 9.07], [2.016, 1.993, 11.33], [6.187, 5.665, 10.616], [9.976, 1.448, 9.161], [6.207, 6.958, 11.584], [0.728, 7.141, 7.949], [1.929, 1.849, 9.734], [9.621, 7.134, 5.403], [8.644, 1.46, 8.288], [10.139, 5.967, 7.707], [3.02, 0.403, 5.64], [2.496, 5.832, 12.989], [0.18, 3.87, 12.521], [6.398, 6.868, 14.262], [5.504, 2.372, 11.875], [2.294, 8.981, 15.997], [7.089, 1.266, 16.789], [0.461, 9.756, 5.208], [7.127, 7.303, 12.888], [0.999, 1.764, 8.47], [7.617, 8.788, 12.864], [2.16, 6.698, 7.297], [1.279, 7.431, 9.497], [7.461, 4.707, 11.005], [4.944, 6.432, 6.834], [1.363, 0.512, 5.817], [7.016, 2.185, 8.636], [1.979, 7.166, 13.779], [7.773, 0.113, 8.062], [5.509, 1.402, 8.923], [8.379, 9.39, 5.891], [4.891, 4.809, 10.966], [7.14, 9.61, 6.948], [4.124, 10.233, 6.698], [3.674, 7.267, 7.469], [3.051, 3.203, 11.572], [10.28, 2.947, 6.298], [2.757, 7.44, 10.244], [2.827, 8.237, 14.665], [3.518, 9.871, 12.178], [6.08, 0.857, 11.686], [9.128, 3.893, 13.247], [0.056, 8.493, 7.354], [9.87, 8.713, 5.901], [4.542, 3.26, 10.939], [0.65, 2.404, 12.094], [3.126, 8.804, 11.047], [3.722, 7.077, 19.086], [9.715, 10.352, 14.138], [10.101, 4.76, 11.265], [9.252, 5.818, 6.35], [8.962, 2.128, 6.836], [8.481, 6.38, 12.755], [8.668, 4.986, 12.003], [9.746, 4.379, 5.707], [3.961, 7.389, 9.064], [6.796, 8.162, 7.612], [7.65, 5.815, 6.756], [4.055, 0.388, 8.191], [0.745, 3.134, 7.613], [2.579, 0.656, 11.961], [5.164, 6.679, 23.262], [8.649, 9.402, 20.952], [5.201, 0.561, 19.379], [8.582, 5.842, 19.268], [5.163, 2.795, 24.736], [6.829, 8.28, 20.725], [3.413, 4.091, 24.366], [1.604, 0.432, 19.301], [1.664, 2.796, 24.738], [6.915, 9.342, 24.363], [10.414, 0.312, 22.977], [6.913, 2.841, 22.781], [1.366, 1.242, 17.342], [5.166, 8.047, 24.733], [5.163, 10.487, 24.788], [8.724, 1.704, 21.162], [3.412, 2.84, 22.781], [1.572, 5.343, 18.704], [3.414, 9.342, 24.363], [5.028, 9.483, 20.683], [6.911, 4.091, 24.365], [10.348, 3.146, 20.685], [6.951, 4.51, 19.08], [6.757, 6.981, 19.211], [3.414, 0.313, 22.974], [6.946, 9.634, 19.132], [8.662, 6.677, 23.263], [10.417, 8.092, 22.777], [1.588, 1.687, 21.03], [3.436, 1.592, 19.208], [10.414, 9.339, 24.364], [1.546, 4.209, 20.559], [3.415, 5.564, 22.976], [3.106, 9.513, 18.586], [5.144, 1.714, 21.115], [1.663, 6.677, 23.261], [3.792, 5.25, 13.791], [0.015, 6.71, 19.255], [10.157, 4.261, 18.639], [8.664, 8.046, 24.734], [8.663, 10.488, 24.792], [6.946, 3.165, 20.673], [10.242, 1.809, 19.102], [2.085, 6.704, 17.294], [10.414, 2.839, 22.783], [8.68, 0.351, 19.566], [0.003, 8.235, 20.624], [3.371, 3.1, 20.607], [10.397, 9.73, 19.141], [5.165, 1.428, 23.263], [3.415, 8.091, 22.779], [1.663, 5.237, 24.788], [5.163, 5.237, 24.79], [5.199, 5.566, 19.326], [1.663, 1.427, 23.265], [8.665, 2.797, 24.738], [8.714, 4.307, 20.82], [5.16, 4.2, 20.861], [8.66, 5.237, 24.792], [6.912, 5.563, 22.976], [1.74, 9.487, 20.795], [6.917, 8.092, 22.778], [1.663, 8.046, 24.732], [6.916, 0.315, 22.975], [1.664, 10.487, 24.791], [3.353, 8.243, 20.707], [10.412, 4.091, 24.367], [6.957, 1.646, 19.364], [5.147, 6.902, 21.163], [8.61, 6.926, 21.029], [8.666, 1.429, 23.266], [10.411, 5.564, 22.978], [1.725, 6.995, 21.16], [5.116, 5.514, 16.911], [7.473, 2.838, 17.034], [8.086, 3.628, 15.406], [8.515, 5.167, 16.102], [5.058, 10.306, 12.391], [7.259, 1.327, 15.132], [3.463, 4.478, 19.047], [10.101, 7.49, 15.388], [8.482, 7.565, 17.653], [0.286, 2.747, 17.327], [7.424, 9.154, 15.495], [7.987, 10.326, 13.997], [9.859, 2.745, 15.696], [8.231, 0.229, 17.393], [5.197, 5.656, 15.097], [3.432, 8.039, 17.36], [6.324, 4.155, 14.669], [3.519, 1.801, 15.35], [5.358, 8.328, 17.291], [5.903, 0.408, 10.135], [1.63, 3.979, 17.12], [5.64, 0.749, 17.276], [7.196, 8.798, 17.325]]}, "structure_after_r2SCAN": {"cell_angstrom": [10.5, 10.5, 30.0], "elements": "O O O O O O Si O O O O O Si Si O O Si O O Si O O Si Si O O O Si O Si Si O O O O O Si O O O Si O O Si Si Si O Si Si Si Si Si O O Si Si O O O O O Si O O Si O O O O O O O Hf O Hf Hf O Hf Hf Hf O Hf O O O O O O O Hf Hf O Hf Hf O O O O Hf O O O Hf O O O O Hf O O O O O Hf O O O Hf Hf Hf O Hf O O O Hf Hf O O O O O O O O O O Hf Hf O O O Hf O O O O Ta O O O O Cs O Ta O Ta O O Ta Ta O Cs O O O O Ta", "tags": "110111010000111101000011111101010110011010100010111110011111100110000001211121212222122121212111212211212112111221112111122221221122122221211122111111111111111111111111", "positions_angstrom": [[7.518, 0.9, 12.308], [3.203, 9.403, 13.635], [5.738, 10.232, 6.32], [4.02, 7.393, 15.305], [2.688, 6.284, 11.396], [4.61, 2.69, 9.397], [6.43, 6.566, 7.548], [1.326, 4.718, 13.224], [1.25, 0.537, 7.433], [0.655, 1.933, 5.313], [3.642, 8.702, 6.758], [6.142, 5.999, 9.07], [2.022, 2.002, 11.318], [6.205, 5.679, 10.62], [9.976, 1.453, 9.155], [6.239, 6.987, 11.559], [0.728, 7.141, 7.949], [1.934, 1.81, 9.725], [9.621, 7.134, 5.403], [8.644, 1.46, 8.288], [10.139, 5.967, 7.707], [3.02, 0.403, 5.64], [2.5, 5.834, 12.967], [0.187, 3.868, 12.499], [6.426, 6.941, 14.226], [5.442, 2.354, 11.855], [2.264, 8.972, 15.945], [7.116, 1.315, 16.714], [0.461, 9.756, 5.208], [7.17, 7.349, 12.856], [0.999, 1.764, 8.47], [7.676, 8.833, 12.8], [2.16, 6.698, 7.297], [1.274, 7.446, 9.486], [7.476, 4.714, 10.988], [4.944, 6.432, 6.834], [1.363, 0.512, 5.817], [7.032, 2.194, 8.622], [1.964, 7.165, 13.743], [7.773, 0.113, 8.062], [5.515, 1.427, 8.909], [8.379, 9.39, 5.891], [4.91, 4.82, 10.967], [7.14, 9.61, 6.948], [4.124, 10.233, 6.698], [3.674, 7.267, 7.469], [3.019, 3.253, 11.494], [10.28, 2.947, 6.298], [2.751, 7.452, 10.237], [2.816, 8.233, 14.63], [3.532, 9.875, 12.157], [6.071, 0.86, 11.661], [9.138, 3.911, 13.216], [0.056, 8.493, 7.354], [9.87, 8.713, 5.901], [4.529, 3.281, 10.911], [0.648, 2.396, 12.075], [3.108, 8.826, 11.018], [3.78, 7.133, 19.027], [9.787, 10.444, 14.036], [10.116, 4.754, 11.234], [9.252, 5.818, 6.35], [8.962, 2.128, 6.836], [8.51, 6.406, 12.713], [8.687, 5.004, 11.978], [9.746, 4.379, 5.707], [3.961, 7.389, 9.064], [6.796, 8.162, 7.612], [7.65, 5.815, 6.756], [4.055, 0.388, 8.191], [0.745, 3.134, 7.613], [2.636, 0.694, 11.956], [5.146, 6.697, 23.216], [8.629, 9.427, 20.9], [5.197, 0.579, 19.322], [8.56, 5.839, 19.253], [5.145, 2.813, 24.689], [6.82, 8.301, 20.677], [3.396, 4.109, 24.319], [1.594, 0.453, 19.252], [1.646, 2.814, 24.692], [6.897, 9.36, 24.317], [10.396, 0.33, 22.931], [6.896, 2.86, 22.735], [1.327, 1.255, 17.286], [5.148, 8.066, 24.687], [5.146, 10.506, 24.741], [8.707, 1.724, 21.11], [3.394, 2.859, 22.734], [1.539, 5.353, 18.676], [3.396, 9.36, 24.317], [5.016, 9.5, 20.606], [6.894, 4.11, 24.319], [10.328, 3.16, 20.653], [6.926, 4.507, 19.05], [6.76, 6.974, 19.203], [3.396, 0.332, 22.927], [6.944, 9.657, 19.073], [8.644, 6.696, 23.217], [10.399, 8.11, 22.73], [1.58, 1.705, 20.98], [3.433, 1.618, 19.146], [10.396, 9.357, 24.318], [1.522, 4.219, 20.509], [3.397, 5.582, 22.93], [3.09, 9.546, 18.496], [5.133, 1.721, 21.056], [1.645, 6.696, 23.215], [3.815, 5.261, 13.729], [-0.026, 6.728, 19.195], [10.128, 4.267, 18.595], [8.646, 8.065, 24.688], [8.645, 10.506, 24.746], [6.928, 3.17, 20.633], [10.236, 1.824, 19.061], [2.095, 6.707, 17.275], [10.397, 2.857, 22.737], [8.673, 0.375, 19.519], [-0.014, 8.251, 20.573], [3.356, 3.114, 20.564], [10.386, 9.744, 19.099], [5.147, 1.446, 23.216], [3.397, 8.109, 22.732], [1.646, 5.255, 24.742], [5.145, 5.256, 24.744], [5.191, 5.58, 19.33], [1.646, 1.446, 23.219], [8.647, 2.815, 24.692], [8.698, 4.329, 20.784], [5.142, 4.208, 20.844], [8.642, 5.255, 24.745], [6.894, 5.582, 22.929], [1.739, 9.507, 20.731], [6.899, 8.11, 22.731], [1.645, 8.064, 24.686], [6.898, 0.334, 22.929], [1.647, 10.505, 24.744], [3.341, 8.257, 20.67], [10.395, 4.11, 24.321], [6.943, 1.669, 19.305], [5.124, 6.92, 21.123], [8.61, 6.951, 20.992], [8.648, 1.447, 23.22], [10.394, 5.582, 22.931], [1.717, 7.005, 21.083], [5.136, 5.518, 16.83], [7.473, 2.89, 16.968], [8.105, 3.685, 15.352], [8.55, 5.213, 16.061], [5.086, 10.269, 12.351], [7.302, 1.377, 15.059], [3.448, 4.525, 19.028], [10.126, 7.559, 15.421], [8.422, 7.622, 17.586], [0.255, 2.769, 17.28], [7.482, 9.237, 15.413], [8.056, 10.386, 13.923], [9.871, 2.789, 15.62], [8.258, 0.3, 17.343], [5.224, 5.697, 15.031], [3.438, 8.055, 17.316], [6.38, 4.226, 14.556], [3.498, 1.746, 15.403], [5.367, 8.356, 17.2], [5.906, 0.424, 10.104], [1.622, 3.98, 17.099], [5.681, 0.748, 17.194], [7.181, 8.881, 17.245]]}, "run_times": ["melt and quench of 2 cells with the learned potential PET-MAD, 64 runs (168 atoms): 2,110 to 6,771 s each on 4 vCPUs (AMD EPYC, Intel Xeon).", "r²SCAN relaxation, 128 runs (168 atoms): 144 to 1,174 s each on 16 vCPUs (AMD EPYC, Intel Xeon).", "HSE06 single point, 4 runs (168 atoms): 467 to 1,101 s each on 16 vCPUs (AMD EPYC)."]}